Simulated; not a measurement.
{"formula": "BaZnO2", "space_group": "P3_121", "property": "point defect", "of": {"defect": "interstitial H"}, "method": {"name": "HSE06 supercell at one k-point, with the atoms held where r²SCAN left them after a search in PBEsol, and corrected for its size", "program": "VASP 6.6.1, with our DFT code for the band gap and the permittivities, and pydefect 0.10.1 for the correction", "known_error": "Hydrogen's levels were 0.09 eV from measured ones on average in eight semiconductors, though in wide gaps it came out deep where a shallow state is also seen."}, "notes": ["Charges from +1 to −1 were calculated, in a supercell of 72 atoms whose images lie 10.2 Å apart. There, at one mean-value k-point, away from Γ, VASP relaxed eleven defect structures with PBEsol, and then, with r²SCAN, the best at each charge that the defect held. A relaxation stops, often at its first step in the second functional, once it is predicted to gain under 4 meV more in the first or 8 meV in the second, and that gain is counted. One that runs out of steps may have up to 50 meV left. The size correction (after Kumagai and Oba) uses a static permittivity of 13.2 to 14.4 by axis.", "Only its likeliest places were calculated, so a lower one may have been missed. Only the nearest neighbours are listed, so longer bonds may be left out.", "The remaining notes are on the crystal's structure and ground state.", "The gap in r²SCAN is typically 20 to 30% too narrow, by our tests."], "caution": "Some of these results are doubtful; see the notes after them.", "structure": {"cell": {"a": 5.88, "c": 6.729}, "sites": [["Ba", "3a", 0.3458, 0, "1/3"], ["Zn", "3b", 0.4162, 0, "5/6"], ["O", "6c", 0.1269, 0.7035, 0.9592]], "relaxed_in": "r²SCAN", "starting_structure": "a measured one from the Crystallography Open Database"}, "values": {"host_band_gap_eV": 3.94, "stable_charges": [1, -1], "transition_levels": [{"charges": "+1/-1", "above_valence_band_eV": 2.86, "below_conduction_band_eV": 1.08}]}, "ground_state": {"method": "r²SCAN", "program": "our DFT code", "energy_above_hull_meV_per_atom": 0, "magnetic_order": "none"}, "notes_on_the_results": {"notes": ["VASP then ran HSE06 on four of the defect's structures and on the perfect cell, with the atoms held. Those are the states that were stable in r²SCAN or might become so, and the hybrid hasn't tested any other charge. The valence-band top is the perfect cell's highest level, moved by r²SCAN's step from its k-point to the true top, and the gap of 3.9 eV is HSE06's by our DFT code.", "As the Fermi level rises through the gap, the defect's charge goes from +1 to −1. (+1/−1) lies 2.86 eV above the valence-band top and 1.08 eV below the conduction-band bottom. It takes more than one electron at once (negative U), and there the charge 0 lies 0.79 eV higher.", "Counting from the valence-band top, the study from r²SCAN's energies, in the same gap, has (+1/−1) at 2.75 eV.", "At a charge of +1, it has 1 O at 0.98 Å. At a charge of −1, it has 1 Zn at 1.81 Å.", "HSE06 often makes so wide a gap too narrow, by a few tenths of an eV or, in the widest, by over 2 eV, so levels may lie further from one edge or both than is given, and one just inside the true gap may be missed."]}, "run_times": {"this_property": ["Our DFT code, r²SCAN single point (12 atoms, 4×4×4 k-mesh): 11 s on 4 vCPUs (Intel Xeon Platinum 8488C).", "Our DFT code, HSE06 single point with band energies (12 atoms, 4×4×4 k-mesh, bands at 1 k-point): 26 s on 16 vCPUs (AMD EPYC).", "Our DFT code, r²SCAN single point with band energies (12 atoms, 5×5×5 k-mesh, bands at 4 k-points): 8 s on 4 vCPUs (AMD EPYC 9R45).", "Our DFT code, r²SCAN DFPT Γ-point phonons, permittivity and Born charges with their ground state (12 atoms, 100 k-points, 100-point k-mesh for the density and further k-points of its own for the field's response): 86 s on 4 vCPUs (AMD EPYC 9R45).", "pydefect, finite-size charge corrections, 17 runs: 2 to 3 s each on 4 vCPUs, summing to 37 s.", "Its runs, timed or not, include those on the perfect crystal, and the semilocal search for the defect's structures."]}}